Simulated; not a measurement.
{"formula": "Ti2WC3", "space_group": "C2/m", "property": "plasma frequency and Fermi velocity", "method": {"name": "r²SCAN", "program": "The DFT code and BoltzTraP2 26.3.1", "known_error": "In our tests on 28 metals, its plasma frequencies missed the measured ones by 13% in the median and were mostly too high, most of all in the magnets Fe and FeSn, at 1.7 and 2.6 times the measured."}, "notes": ["BoltzTraP2 interpolated the bands from 1241 irreducible k-points. The sums over the Fermi surface are at 300 K, without spin–orbit coupling. The plasma frequency is Drude's, unscreened. All electrons are taken to have one mean free path λ, which isn't calculated. Correlations that make electrons heavier are left out."], "values": {"plasma_frequency_eV": 4.68, "rms_fermi_velocity_1e5_m_per_s": 5.19, "resistivity_times_mean_free_path_1e-16_ohm_m2": 12.8, "lowest_plasma_frequency_eV": 4.28, "highest_plasma_frequency_eV": 5.07, "resistivity_times_mean_free_path_along_best_axis_1e-16_ohm_m2": 10.9, "resistivity_times_mean_free_path_along_worst_axis_1e-16_ohm_m2": 14.9}, "structure": {"cell": {"a": 5.295, "b": 9.168, "c": 5.313, "beta": 109.39}, "sites": [["Ti", "2a", 0, 0, 0], ["Ti", "2d", 0, 0.5, 0.5], ["Ti", "4g", 0, 0.3354, 0], ["W", "4h", 0, 0.1665, 0.5], ["C", "4i", 0.2506, 0, 0.7474], ["C", "8j", 0.2492, 0.3339, 0.7501]], "relaxed_in": "r²SCAN", "starting_structure": "a calculated one, made by putting other elements into a structure from the Materials Project or the Crystallography Open Database and relaxing it with the learned potential PET-OMat"}, "ground_state": {"method": "r²SCAN", "program": "dft", "energy_above_hull_meV_per_atom": 41, "magnetic_order": "none"}, "notes_on_the_results": {"notes": ["The plasma frequency is 5.07 eV at 2° from [101], 4.64 along b and 4.28 at 2° from [10−1], with a root mean square of 4.68. On their own k-mesh, these sums have 0.32 states per eV and atom at the Fermi level.", "The resistivity times λ is 10.9 × 10⁻¹⁶ Ω m² at 5° from [101], 13.1 along b and 14.9 at 5° from [10−1], with a harmonic mean of 12.8.", "The remaining notes are on the crystal's structure and ground state.", "The crystal lies 41 meV per atom above another structure of this formula, one from our own calculations in space group P6_3/mmc."]}, "run_times": {"this_property": ["r²SCAN single point with band energies, 5 runs (12 atoms, 448 k-points): from 10 s (bands at 172 k-points) to 29 s (bands at 1,241 k-points) on 16 vCPUs (AMD EPYC), summing to 84 s.", "BoltzTraP2, band interpolation and Boltzmann transport, 3 runs (12 atoms, 5 bands): from 6 s (172 irreducible k-points) to 11 s (1,241 irreducible k-points) on 4 vCPUs (AMD EPYC), summing to 25 s.", "Together these used 24 vCPU-minutes."]}}